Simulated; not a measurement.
{"material": "amorphous In₁₉Sn₁₁Se₇₀", "family": "infrared chalcogenide glasses", "design": {"base": "Se", "second": "Sn", "second_percent": 11, "third": "In", "third_percent": 19, "fourth": null, "fourth_percent": 0}, "nominal_atomic_percent": {"In": 19.0, "Se": 70.0, "Sn": 11.0}, "method": "One cell of this glass, which learned potentials quenched from the melt and DFT then relaxed. One cell's values scatter about the glass's. The melts were cooled under a load, which was chosen to bring six trial glasses near their measured densities. So fast a quench leaves more disorder than a real glass has, and the composition may really crystallise or unmix. VASP then calculated the cells in r²SCAN+rVV10 at one k-point, without spin. A cell counts as relaxed if no force is over 0.15 eV/Å. A learned potential proposes how the ions follow a strain or a field, and directions in which it slides are pinned. That can leave one cell's modulus a fifth too high. The moduli are Voigt's averages, an upper bound. Neighbours are counted within 0.4 Å of the sum of their covalent radii but not across four-membered rings, and their means are over the atoms. The mean bond length averages each kind of bond's median. The formation energy is from the elements' crystals and molecules, whose runs had their own cutoff and k-meshes, with no correction. The electrons' responses are plain r²SCAN's. The spectrum is of independent electrons on a finer mesh, with the empty bands raised by HSE06's shift. Tauc's line is fitted where α is 100,000 to 400,000 per cm. The index is at 1550 nm, from that spectrum alone. The index leaves out the defects' absorption, below the Tauc gap or under 0.25 eV in r²SCAN. A nearly gapless cell's index can be a fifth from the others'.", "check_against_measurements": {"summary": "Against measurements on chalcogenide films and glasses, this method's mean error, and its root-mean-square error in a change, were: density 3% low and 4% (32 cases, and 1 with no value); Young's modulus 14% low and 20% (32 cases); index 7% high and 11% (18 cases); dielectric constant κ 4% high and 24% (8 cases, and 2 with no value); Tauc gap 22% low and 29% (27 cases). Over amorphous materials of all sorts, they were 1% high and 2% for 50 bond lengths, and 1% high and 13% for 53 coordination numbers. Between like materials the Tauc gap did no better than predicting no change. There were too few cases to judge dielectric constant κ. No formation energy or thermal conductivity was compared.", "properties": {"density": {"bar": "met", "least_change_taken_as_resolved": "10%"}, "Young's modulus": {"bar": "missed, with an error in a change of 20%, against a bar of 13% and 44% for predicting no change", "least_change_taken_as_resolved": "22%"}, "refractive index": {"bar": "missed, with an error in a change of 11%, against a bar of 3.5% and 22% for predicting no change", "least_change_taken_as_resolved": "13%"}, "mean bond length": {"bar": "missed, with an error in a change of 2.7% among films, against a bar of 2% and 22% for predicting no change", "least_change_taken_as_resolved": "4%"}, "mean coordination number": {"bar": "missed, with an error in a change of 13% (15% among films), against a bar of 10% and 69% for predicting no change", "least_change_taken_as_resolved": "17%"}}, "failed": {"Tauc gap, between like materials": "an error in a change of 29%, against a bar of 9% and 24% for predicting no change"}}, "atoms_in_the_cell": {"In": 18, "Se": 68, "Sn": 11}, "density_g_per_cm3": 5.116, "youngs_modulus_gpa": 22.888, "mean_coordination": 3.134, "mean_bond_length_angstrom": 2.627, "formation_energy_ev_per_atom": -0.346, "bulk_modulus_gpa": 18.642, "shear_modulus_gpa": 8.835, "failures": [], "structure_from_the_learned_potential": {"cubic_cell_side_angstrom": 13.985, "positions_angstrom": {"In": [[2.176, 0.984, 7.661], [0.363, 5.391, 6.498], [10.273, 9.259, 1.388], [11.572, 7.714, 12.1], [3.013, 13.655, 11.336], [1.781, 6.799, 10.258], [13.208, 0.255, 12.475], [9.684, 12.862, 8.103], [5.492, 13.476, 8.934], [10.243, 6.068, 5.23], [9.46, 1.12, 12.008], [9.963, 13.744, 1.234], [8.936, 10.157, 5.118], [8.385, 4.669, 2.296], [3.414, 10.107, 9.447], [4.056, 7.947, 12.985], [3.509, 6.978, 2.783], [10.826, 5.345, 8.852]], "Se": [[0.495, 2.511, 2.006], [2.061, 7.743, 0.786], [8.888, 4.801, 7.181], [4.501, 10.731, 0.055], [3.266, 5.412, 11.915], [11.26, 7.912, 3.507], [0.482, 0.277, 1.171], [2.895, 1.686, 5.3], [7.15, 2.522, 1.701], [6.916, 3.327, 9.966], [0.769, 6.833, 4.286], [1.84, 9.437, 7.465], [6.52, 1.963, 6.006], [11.205, 13.623, 10.619], [4.282, 0.235, 13.597], [9.898, 0.816, 3.567], [8.79, 8.279, 6.885], [7.745, 12.174, 6.281], [9.607, 7.07, 10.351], [5.777, 7.399, 1.269], [13.711, 0.526, 8.269], [5.013, 4.713, 7.738], [10.482, 1.1, 6.997], [8.408, 13.02, 13.27], [4.872, 11.806, 10.841], [12.209, 9.843, 10.544], [3.788, 9.09, 4.426], [2.461, 12.325, 7.648], [11.681, 11.124, 7.445], [6.007, 13.736, 2.729], [7.853, 0.331, 9.546], [12.15, 6.753, 7.123], [4.941, 3.324, 1.36], [7.75, 6.455, 4.084], [2.25, 7.127, 7.712], [2.061, 9.123, 11.455], [8.6, 10.967, 9.828], [6.22, 8.297, 11.536], [1.135, 10.356, 3.208], [12.488, 11.653, 13.603], [0.374, 5.294, 2.565], [4.006, 4.864, 4.149], [1.571, 4.037, 8.46], [12.693, 8.318, 0.409], [0.835, 2.32, 11.802], [6.128, 5.686, 9.545], [11.544, 11.679, 1.774], [8.651, 6.411, 0.371], [3.888, 1.478, 9.605], [12.899, 3.347, 5.731], [10.747, 4.197, 3.295], [4.336, 2.58, 13.239], [9.21, 9.36, 13.02], [11.484, 10.736, 5.159], [5.474, 8.546, 6.018], [5.486, 8.35, 9.317], [13.429, 5.988, 11.067], [11.288, 3.247, 10.21], [10.651, 5.349, 13.589], [2.614, 13.536, 1.682], [4.671, 12.256, 6.842], [8.326, 3.487, 11.84], [0.812, 12.45, 11.442], [4.946, 11.899, 3.723], [8.154, 10.404, 2.656], [1.693, 12.449, 4.065], [11.364, 1.608, 13.9], [13.549, 13.421, 4.532]], "Sn": [[0.492, 1.853, 4.514], [10.237, 9.201, 8.877], [0.896, 4.834, 13.112], [5.737, 5.999, 5.603], [7.696, 0.175, 4.6], [11.989, 6.093, 1.796], [10.332, 11.42, 11.892], [1.769, 10.557, 0.505], [5.551, 9.846, 2.208], [13.661, 2.703, 9.51], [8.384, 2.299, 7.736]]}}, "structure_relaxed_by_dft": {"cubic_cell_side_angstrom": 14.157, "positions_angstrom": {"In": [[1.977, 1.044, 7.554], [0.172, 5.311, 6.433], [10.761, 9.436, 1.47], [11.648, 7.802, 12.316], [3.016, 13.855, 11.205], [1.525, 6.905, 10.124], [13.299, 0.247, 12.559], [9.646, 12.931, 8.439], [5.539, 14.089, 8.531], [10.471, 6.099, 5.107], [9.472, 0.964, 12.201], [10.084, 13.856, 1.271], [9.097, 10.248, 5.354], [8.6, 4.668, 2.252], [3.443, 10.103, 9.593], [3.62, 7.681, 12.9], [4.148, 6.753, 2.735], [10.767, 5.558, 8.843]], "Se": [[0.433, 2.606, 1.9], [2.449, 7.888, 1.09], [8.91, 4.759, 7.056], [4.95, 11.383, 1.083], [2.892, 5.353, 11.835], [11.651, 8.068, 3.548], [0.452, 0.365, 1.032], [2.674, 1.943, 5.23], [7.186, 2.516, 1.942], [7.01, 3.416, 10.314], [1.057, 6.687, 4.393], [2.019, 9.582, 7.489], [6.49, 1.835, 6.654], [11.258, 13.745, 10.75], [4.299, 0.298, 13.501], [9.801, 0.989, 3.466], [8.917, 8.365, 7.1], [7.737, 12.164, 6.581], [9.614, 7.145, 10.527], [6.194, 7.278, 1.049], [13.713, 0.419, 8.248], [5.111, 4.981, 8.009], [10.197, 0.925, 6.892], [8.526, 12.987, 13.528], [4.895, 12.129, 10.443], [12.284, 9.928, 10.72], [4.443, 9.014, 4.309], [2.289, 12.554, 7.321], [11.705, 11.289, 7.698], [5.849, 0.191, 3.633], [7.839, 0.252, 9.845], [12.213, 6.824, 7.065], [4.97, 3.268, 1.399], [8.062, 6.605, 4.015], [2.326, 7.236, 7.677], [1.875, 9.178, 11.502], [8.608, 10.998, 10.175], [5.966, 8.429, 12.093], [1.419, 10.637, 3.367], [12.681, 11.812, 13.727], [0.547, 5.362, 2.528], [4.516, 4.83, 4.381], [1.266, 4.126, 8.505], [13.116, 8.433, 0.32], [0.509, 2.407, 11.667], [6.212, 5.951, 9.769], [11.858, 11.9, 1.773], [8.897, 6.301, 0.246], [3.718, 1.6, 9.487], [12.822, 3.254, 5.791], [11.048, 4.32, 3.175], [4.446, 2.666, 13.368], [9.474, 9.361, 13.378], [11.535, 11.146, 5.372], [5.86, 8.557, 6.148], [5.672, 8.532, 9.75], [13.299, 6.117, 10.867], [11.093, 3.239, 9.975], [11.019, 5.417, 13.713], [2.635, 13.83, 1.448], [4.536, 12.242, 6.77], [8.426, 3.374, 12.168], [0.818, 12.657, 11.538], [4.929, 12.327, 4.259], [8.427, 10.544, 2.84], [1.811, 12.866, 3.959], [11.432, 1.542, 14.051], [13.719, 13.617, 4.364]], "Sn": [[0.277, 1.932, 4.407], [10.256, 9.321, 9.117], [0.407, 4.847, 12.93], [6.302, 5.948, 5.851], [8.03, 0.221, 5.193], [12.349, 6.277, 1.752], [10.446, 11.484, 12.129], [2.295, 10.724, 0.779], [6.124, 9.519, 2.271], [13.505, 2.658, 9.325], [8.522, 2.391, 8.268]]}}, "run_times": ["melt and quench on a learned NEP in LAMMPS, and an anneal on PET-MAD-S 1.6, 6 runs (97 to 103 atoms): 924 to 1,464 s each on 4 vCPUs (AMD EPYC, Intel Xeon).", "r²SCAN+rVV10 relaxation in VASP, 5 runs (97 to 103 atoms): 467 to 1,951 s each on 16 vCPUs (AMD EPYC, Intel Xeon).", "r²SCAN response to a field in VASP, 3 runs (97 to 103 atoms): 1,079 to 3,665 s each on 16 vCPUs (AMD EPYC, Intel Xeon).", "r²SCAN+rVV10 force constants in VASP, 3 runs (97 to 103 atoms): 561 to 1,025 s each on 16 vCPUs (AMD EPYC, Intel Xeon).", "r²SCAN+rVV10 elastic constants in VASP, 5 runs (97 to 103 atoms): 661 to 1,818 s each on 16 vCPUs (AMD EPYC, Intel Xeon).", "HSE06 levels in VASP, 3 runs (97 to 103 atoms): 171 to 343 s each on 16 vCPUs (AMD EPYC, Intel Xeon).", "r²SCAN optical spectrum in VASP, 3 runs (97 to 103 atoms): 387 to 706 s each on 16 vCPUs (AMD EPYC, Intel Xeon)."]}